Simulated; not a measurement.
{"what": "the F 1s, Si 2p and O 1s XPS lines at a defect", "defect": "a vacancy of O", "passivant": "2 F", "place": "0.3 Å into the amorphous HfO₂ from interface 1, amorphous HfO₂ under amorphous SiO₂", "stack": "amorphous HfO₂ on amorphous SiO₂", "series": ["XPS lines: the passivants of one O vacancy (at O71, a vacancy of O) in a stack of amorphous HfO₂ on amorphous SiO₂, by the passivant"], "model": "The clean cell has 225 atoms and is 11.0 × 11.0 Å in the plane. It repeats 12 Å of amorphous HfO₂ and 12 Å of amorphous SiO₂, with no vacuum. The periodic stack has 12 Å of amorphous HfO₂ and 12 Å of amorphous SiO₂, with two abrupt interfaces and no hydrogen. Both glasses were melted and quenched together, with walls to keep their cations from mixing, on the learned potential NEP89, and then annealed on the learned potential PET-MAD, while a restraint kept the layers from polarising along the normal. This one was chosen from 12 that r²SCAN relaxed, by their energies, gaps, built-in fields and odd coordinations. r²SCAN aged it by keeping whichever of 441 local disturbances lowered it, and relaxed its atoms and its period at a fixed area. It is one model of many possible local structures.", "method": "XPS binding energies by ΔSCF in VASP 6.6.1, with plane waves to 420 eV and PAW potentials, in the screened hybrid HSE06, the meta-GGA r²SCAN and the GGA PBEsol, each self-consistent. A binding energy is the total energy with one core electron taken from one atom, less the ground state's, with the atoms held. The valence electrons relax about the hole. The hole is spherical and has no spin, and the other core electrons are frozen, so there are no multiplets, spin–orbit splittings, satellites or widths. The structures were relaxed beforehand in our DFT code's HSE06. The runs have the one k-point (¼, ¼, ¼). The electron leaves the cell, and the hole's periodic images are removed by this study's own solution of Komsa and Pasquarello's model, with the layers' calculated optical permittivities. That leaves a lone hole at its nearest interface, with the thick layer on each side going on for ever, and with any layer of under 8.5 Å between them as it is. No layer has free carriers. The defect has the lowest form that a search found near its site, from starts that were built by rule or proposed by learned potentials. It's named as it was built, and its bonds show what it became. Only a few of the added and near atoms have a hole. Most near ones were picked for a bond to an added atom or for the largest change of their potential in our DFT code, so they aren't typical. Each charge has the spin that a search for lower electronic states found in our DFT code, and keeps it with the hole. Of the charges that stayed at the defect, those given are up to three that HSE06 has lowest as the Fermi level crosses the gap of amorphous HfO₂, with the one at its top, and the neutral one of a bare O vacancy. None under −4 was tried, and those over +4 only for some impurities and added protons. The defect's own images are removed by that model too, with static permittivities, and its cell is lined up with the clean stack at the far atoms. The PAW files are F, Hf_sv_GW, O and Si_GW. VASP's warning from BRMIX comes once, as a charged cell's run starts from neutral atoms' densities, and is harmless there. Where mixing didn't settle, a run went on by direct minimisation, and any error from FEXCP is that first try's.", "known_errors": "Against measurements, this study's HSE06 values (r²SCAN's at metals) were off on average by 0.32 eV (28.4%) in 55 shifts of atoms at interfaces or defects (with the right sign in 50 of the 51 of 0.3 eV or more), 0.33 eV (12.1%) in 16 shifts between layers (with the right sign in 16 of the 16 of 0.3 eV or more) and 0.42 eV (42% of a typical shift of 1 eV) in 38 lines counted from another element's or from a metal's Fermi level. Our marks are 25% with nine right signs in ten for each of the first two groups, and 0.5 eV for the third. By those, the first misses. Without GeO₂'s values, whose miss led us to change Ge's PAW file, the first group was 0.29 eV (26.6%) off, and the first misses. 49 more measured values have no calculated one. A measured peak's assignment to a bonding is itself often inferred, and some were measured on another shell, as Ga's and Ge's 3d. Of the shifts in the first two groups, Si's 36 were 0.20 eV (10.8%) off; O's 12 were 0.50 eV (32.1%) off. As a test of the frozen core, HSE06's shifts between gas molecules were set against all-electron ΔSCF in PySCF: F 1s was, on average over 9 shifts, 0.05 eV (3%) off, mostly too large; Si 2p was, on average over 5 shifts, 0.26 eV (12%) too large; O 1s was, on average over 15 shifts, 0.02 eV (1%) off. In r²SCAN, a cell of twice the area moved six shifts in three clean stacks by up to 0.04 eV (4% of a shift of 1 eV), and a 4 × 4 mesh of k-points by up to 0.01. A shift between two layers includes this model's interface dipole. Its error can only be judged from the band offsets, which have the functional's own error too. In our DFT code's HSE06 its barrier for holes from amorphous HfO₂ into amorphous SiO₂, as a mean over its interfaces, is 0.37 eV (36%) under the median of 2 laboratories' measurements. Over this study's defects the size checks average 0.02, 0.03 and 0.07 eV at charges 0, ±1 and ±2 (about 9, 3 and 6% of the initial-state changes), though far-reaching forms have none. At ±3 and ±4, where few have one, the correction for the defect's images averages 0.4 eV (25%). No higher charge has one, so those are the least sure. ", "notes": ["With the defect in charge 0, 4 bonds beyond the defect's own atoms have formed or broken, so the changes include a rearrangement of the stack."], "conventions": "A shift is positive where the binding energy is higher, and counts from a layer's mean line in the clean stack: Si 2p from that of the amorphous SiO₂ and O 1s from that of the amorphous HfO₂. A mean line is that of the layer's regular inner atoms, with their mean initial state and the mean screening of up to three of them. A shift's initial-state part is that of the core's Kohn–Sham level in the ground state, and its final-state part is the rest, which comes from how the hole is screened. Each binding energy is calculated as a difference from the same line in a gas, and put on an absolute scale by the measured F 1s at 694.23 eV in HF (as given in Huang, J. Chem. Theory Comput., 20, 7990, 2024), Si 2p at 107.3 eV in SiH₄ (as given in Ozaki, arXiv:1607.05544, 2016) and O 1s at 539.9 eV in H₂O (as given in Huang, J. Chem. Theory Comput., 20, 7990, 2024). A shift uses no measured value. The valence edge of amorphous HfO₂ is its bulk's, at the layer's middle in the clean stack, in each functional's own bands, and a crystal's includes spin–orbit coupling. Its distance from this cell's last filled level is our DFT code's, with r²SCAN's for PBEsol. A measurement from the Fermi level is higher by that level's height over the edge. An IAO charge is an atom's charge in our DFT code's intrinsic atomic orbitals, in HSE06, without the hole. Atoms keep their numbers in the clean stack. A depth counts from the plane that divides two layers, which an interface's own atoms can lie on either side of. Interface 1 is amorphous HfO₂ under amorphous SiO₂. Interface 2 is amorphous HfO₂ over amorphous SiO₂. Added atoms follow the last. A change is an atom's binding energy with the defect, less its own in the clean stack. Places in Å count from the defect's centre, with z across the layers.", "mean_lines_of_the_clean_stack": [{"line": "O 1s", "layer": "amorphous HfO₂", "inner_atoms": 38, "of_which_a_hole_counts_in_the_mean": 3, "shift_eV": "the zero", "O 1s binding energy from the valence edge of amorphous HfO₂, eV": {"HSE06": 527.54, "r²SCAN": 528.27, "PBEsol": 528.68}, "standard_deviation_of_their_initial_state_shifts_in_PBEsol_eV": 0.28, "slope_of_the_layer's_initial_state_shifts_along_z_in_PBEsol_eV_per_nm": -0.24, "part of the line that is screening by the other layers, in the continuum model, eV": 0.06}, {"line": "Si 2p", "layer": "amorphous SiO₂", "inner_atoms": 16, "of_which_a_hole_counts_in_the_mean": 3, "shift_eV": "the zero", "Si 2p binding energy from the valence edge of amorphous HfO₂, eV": {"HSE06": 100.16, "r²SCAN": 100.88, "PBEsol": 100.97}, "standard_deviation_of_their_initial_state_shifts_in_PBEsol_eV": 0.2, "slope_of_the_layer's_initial_state_shifts_along_z_in_PBEsol_eV_per_nm": -0.17, "part of the line that is screening by the other layers, in the continuum model, eV": -0.11}, {"line": "O 1s", "layer": "amorphous SiO₂", "inner_atoms": 34, "of_which_a_hole_counts_in_the_mean": 3, "shift_eV": {"HSE06": 1.75, "r²SCAN": 1.81, "PBEsol": 1.71}, "O 1s binding energy from the valence edge of amorphous HfO₂, eV": {"HSE06": 529.28, "r²SCAN": 530.08, "PBEsol": 530.39}, "standard_deviation_of_their_initial_state_shifts_in_PBEsol_eV": 0.18, "slope_of_the_layer's_initial_state_shifts_along_z_in_PBEsol_eV_per_nm": -0.17, "part of the line that is screening by the other layers, in the continuum model, eV": -0.1}], "the_same_atoms_in_the_clean_stack": [{"atom": "Si131", "place": "1.1 Å into the amorphous SiO₂ from interface 1", "bonds_angstrom": {"O71": 1.591, "O61": 1.61, "O76": 1.623, "O83": 1.652}, "iao_charge": 1.78, "Si 2p shift, eV": {"HSE06": -0.31, "r²SCAN": -0.33, "PBEsol": -0.34}, "parts_of_PBEsol's_shift_eV": {"initial_state": -0.08, "final_state": -0.26}}, {"atom": "O76", "place": "2.1 Å into the amorphous SiO₂ from interface 1", "bonds_angstrom": {"Si131": 1.623, "Si148": 1.623}, "bond_angles_degrees": [121], "iao_charge": -0.92, "O 1s shift, eV": {"HSE06": 1.51, "r²SCAN": 1.56, "PBEsol": 1.43}, "parts_of_PBEsol's_shift_eV": {"initial_state": 0.02, "final_state": 1.41}}], "with_the_defect": [{"charge": "0", "net_spin_moment_mu_B": 0, "Fermi levels at which our DFT code's HSE06 has it lowest of the charges that stayed at the defect, in eV over the valence edge of amorphous HfO₂ where that layer comes nearest, in a gap of 5.55 eV": [0.0, 5.55], "place": "0.5 Å into the amorphous HfO₂ from interface 1", "new_bonds_angstrom": {"Hf1–F226": 2.12, "Hf10–O210": 2.09, "Hf19–F227": 2.34, "Hf23–O215": 2.02, "Hf36–F226": 2.18, "Si131–F227": 1.63}, "broken_bonds_angstrom": {"Hf10–O215": 3.51, "Hf24–O195": 3.03}, "atoms_with_a_hole": [{"atom": "F226", "which": "added", "place": "1.0 Å into the amorphous HfO₂ from interface 1", "bonds_angstrom": {"Hf1": 2.119, "Hf36": 2.18}, "bond_angles_degrees": [109], "iao_charge": -0.51, "F 1s binding energy from the valence edge of amorphous HfO₂, eV": {"HSE06": 681.8, "r²SCAN": 682.62, "PBEsol": 682.87}}, {"atom": "F227", "which": "added", "place": "0.1 Å into the amorphous HfO₂ from interface 1", "bonds_angstrom": {"Si131": 1.628, "Hf19": 2.344}, "bond_angles_degrees": [124], "iao_charge": -0.49, "F 1s binding energy from the valence edge of amorphous HfO₂, eV": {"HSE06": 684.88, "r²SCAN": 685.69, "PBEsol": 685.78}}, {"atom": "Si131", "which": "bonded to the added F", "place": "1.3 Å into the amorphous SiO₂ from interface 1", "bonds_angstrom": {"O61": 1.59, "O76": 1.593, "O83": 1.607, "F227": 1.628}, "iao_charge": 1.86, "Si 2p shift, eV": {"HSE06": 0.93, "r²SCAN": 0.89, "PBEsol": 0.82}, "parts_of_PBEsol's_shift_eV": {"initial_state": 0.88, "final_state": -0.06}, "change_eV": {"HSE06": 1.24, "r²SCAN": 1.23, "PBEsol": 1.16}, "parts_of_PBEsol's_change_eV": {"initial_state": 0.96, "final_state": 0.2}}, {"atom": "O76", "which": "2.7 Å from the defect's centre", "place": "2.2 Å into the amorphous SiO₂ from interface 1", "bonds_angstrom": {"Si131": 1.593, "Si148": 1.637}, "bond_angles_degrees": [124], "iao_charge": -0.91, "O 1s shift, eV": {"HSE06": 2.14, "r²SCAN": 2.18, "PBEsol": 2.03}, "parts_of_PBEsol's_shift_eV": {"initial_state": 0.51, "final_state": 1.52}, "change_eV": {"HSE06": 0.63, "r²SCAN": 0.62, "PBEsol": 0.6}, "parts_of_PBEsol's_change_eV": {"initial_state": 0.49, "final_state": 0.11}}], "near_atoms_angstrom": {"Hf19": [0.8, -0.44, -0.87], "O47": [-0.51, 1.06, -0.83], "F227": [-0.82, -1.59, 0.37], "O209": [1.6, -0.51, 0.89], "Si131": [-1.43, -1.06, 1.78], "O76": [-0.27, -0.4, 2.65], "O83": [-2.49, 0.04, 1.26], "O100": [-0.01, -1.65, -2.32], "O43": [1.74, 0.72, -2.16], "Hf1": [0.3, 2.61, -2.02], "O193": [-2.77, -0.46, -1.98], "F226": [1.66, 3.2, -0.51], "O61": [-2.11, -2.3, 2.52], "O177": [0.12, -4.1, -0.69], "O206": [2.99, 2.52, 2.18], "O210": [-0.17, 4.52, -1.31], "O79": [2.09, 3.29, -3.11], "O44": [1.3, 4.53, 1.84], "Si154": [2.83, 4.09, 2.05], "Hf36": [1.34, 5.3, -0.02], "O162": [3.46, 4.66, 0.62]}, "PBEsol's initial-state changes of the near atoms' lines, with no hole, eV": {"Hf19 4f": 0.15, "O47 1s": -0.21, "O209 1s": 0.16, "Si131 2p": 0.96, "O76 1s": 0.49, "O83 1s": 0.01, "O100 1s": 0.18, "O43 1s": 0.2, "Hf1 4f": 0.21, "O193 1s": 0.02, "O61 1s": 0.41, "O177 1s": -0.37, "O206 1s": 0.09, "O210 1s": 0.4, "O79 1s": 0.05, "O44 1s": 0.16, "Si154 2p": 0.26, "Hf36 4f": 0.64, "O162 1s": 0.23}}], "agreement_of_the_functionals_on_the_changes": {"margin": 0.1, "all methods": {"on_each_atom's_sign": {"agree": 2, "disagree": 0}, "on_each_pair's_order": {"agree": 1, "disagree": 0}}, "r²SCAN against HSE06": {"on_each_atom's_sign": {"agree": 2, "disagree": 0}, "on_each_pair's_order": {"agree": 1, "disagree": 0}, "mean_difference": -0.01, "mean_absolute_difference_as_percent_of_the_mean_size": 1.1, "mean_absolute_difference_in_changes_between_atoms_as_percent_of_their_mean_size": 0.0}, "PBEsol against HSE06": {"on_each_atom's_sign": {"agree": 2, "disagree": 0}, "on_each_pair's_order": {"agree": 1, "disagree": 0}, "mean_difference": -0.055, "mean_absolute_difference_as_percent_of_the_mean_size": 5.9, "mean_absolute_difference_in_changes_between_atoms_as_percent_of_their_mean_size": 8.2}}, "median minutes for one hole on 32 CPUs, with each functional starting from the last one's orbitals": {"PBEsol": 4.9, "r²SCAN": 4.7, "HSE06": 27.3}, "run_times": ["single points of the ground state in VASP, in PBEsol, then r²SCAN, then HSE06, 2 runs (225 to 226 atoms): 2,423 to 2,998 s each on 32 vCPUs (AMD EPYC, Intel Xeon).", "single points with a core hole in VASP, in PBEsol, then r²SCAN, then HSE06, 15 runs (225 to 226 atoms): 1,355 to 3,294 s each on 32 vCPUs (AMD EPYC, Intel Xeon)."]}